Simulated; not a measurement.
{"formula": "V2PtGa", "space_group": "P4/mmm", "property": "optical response and colour of a metal", "method": {"name": "r²SCAN", "program": "dft", "known_error": "In our tests on 21 metals, its reflectance near 633 nm missed the measured one by 4 percentage points in the median, but by 19 to 28 in copper, TiN and AuAl₂, and in an earlier test by 38 in VN."}, "notes": ["The spectrum is that of independent particles, without local fields or spin–orbit coupling. The free electrons' damping isn't calculated, but taken as 0.1 eV. The transitions between bands are smeared by 0.1 eV, and their lifetimes, which would smooth peaks and dips, are left out.", "A reflectance is a flat surface's at normal incidence, and the colour is that of its mirror reflection in daylight. They and ε are means over polarisations. The film is free-standing and has that mean ε, and the sunlight is AM1.5G. The sphere is far smaller than the wavelength, and a value for a range is a mean over photon energy.", "These are the figures of the magnetic order that is given, and can change much with that order. The plasma energy and colour can be far off if the moments are false.", "The lowest plasmon is taken as the first energy at which ε₁ rises through zero with an ε₂ under 2, or under 5 if that zero is sharp. The strongest peak of energy loss can lie far higher. Over 8 eV ε₁ often grazes zero, so the plasmon can be many eV wide, and another zero could have counted. Its energy hasn't been tested against measurement.", "The remaining notes are on the crystal's structure and ground state.", "r²SCAN can give a metal moments that are too large, or that the real one lacks, and can choose the wrong order."], "values": {"unscreened_plasma_energy_of_free_electrons_eV": 5.12, "least_unscreened_plasma_energy_over_polarisations_eV": 4.55, "polarisation_of_plasmon_and_onset": "across c", "lowest_plasmon_eV": 15.44, "interband_onset_eV": null, "reflectance_percent": {"450 nm": 51, "550 nm": 54, "633 nm": 58, "650 nm": 58}, "permittivity_at_633_nm": {"ε1": -1.4, "ε2": 24}, "interband_ε2": {"0.5 eV": 52, "0.75 eV": 22, "1 eV": 22, "1.25 eV": 28, "1.5 eV": 26, "2 eV": 23, "3 eV": 18, "5 eV": 8.7}, "plasmonic_quality_−ε1/ε2_at_633_nm": 0.06, "colour_CIELAB": {"L*": 79, "a*": 2, "b*": 3, "C*": 3}, "sunlight_absorbed_by_an_opaque_piece_percent": 41, "daylight_through_a_10_nm_film_percent": 22, "width_of_hyperbolic_range_eV": 0.0, "absorption_of_a_small_sphere_in_water_um2_per_um3": {"400 to 700 nm": 13, "700 to 1350 nm": 5.2}, "mean_interband_ε2_from_800_to_2500_nm": 27}, "structure": {"cell": {"a": 3.713, "c": 4.152}, "sites": [["V", "2e", 0, 0.5, 0.5], ["Pt", "1a", 0, 0, 0], ["Ga", "1c", 0.5, 0.5, 0]], "relaxed_in": "r²SCAN", "starting_structure": "a calculated one from the Alexandria database"}, "ground_state": {"method": "r²SCAN", "program": "dft", "energy_above_hull_meV_per_atom": 18, "magnetic_order": "antiferromagnetic"}, "notes_on_the_results": {"notes": ["The free electrons' plasma energy is 5.12 eV (5.4 across c and 4.6 along c). The plasmon is given for light polarised across c, where the crystal conducts best. That polarisation's ε₁ first rises through zero at 1.09 eV, but with an ε₂ of 26 that is too damped to count as a plasmon. The lowest zero that is sharp, or has little loss, is the plasmon at 15.44 eV.", "Up to 8 eV, the mean ε₂ of the transitions between bands has a local peak of 28 at 1.3 eV. For light polarised across c, the ε₂ of the transitions between bands is already over 1 at 0.3 eV, the lowest energy that is looked at, so no onset is given. A clear window, in which it stays under 1 just above the plasmon, is looked for only where the plasmon lies under 5 eV.", "At 633 nm, depending on the polarisation, it reflects 59% across c and 54% along c, a contrast of 5 points.", "The absorption of a small sphere of it in water has no strong, clear peak between 0.5 and 5 eV, but rises to 53 μm² per μm³ by 5 eV. The sphere's plasmon needs ε₁ near −3.5 and a small ε₂.", "From 4.33 eV to 6.14 eV, ε₁ is negative for one polarisation and positive for another, and that is the widest of several such stretches. But to count as hyperbolic it has to be larger in size than ε₂ in both, and no such range is 0.05 eV wide. Within that stretch it comes nearest at 4.99 eV, where ε is −2.1 + 9.8i across c and 1.4 + 6.4i along c."]}, "run_times": {"this_property": ["r²SCAN single point with independent-particle optics (4 atoms, 3,872 k-points, 968-point k-mesh for the optics, 64 bands, k·p interpolation between the k-points, spin-polarised): 34 s on 16 vCPUs (AMD EPYC)."]}}